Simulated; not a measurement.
{"formula": "LaOF", "space_group": "Pnma", "property": "band gap under pressure", "method": {"name": "r²SCAN, from cells of slightly less and more volume with the shape and atoms relaxed, at 0 K", "program": "dft", "known_error": "In our tests of r²SCAN on nine mostly stiff crystals without moments, the gap's dE/d ln V was on average 1.0 eV from the measured one and its dE/dP 7 meV per GPa, though a soft crystal's error per GPa can be many times that."}, "notes": ["The remaining notes are on the crystal's structure and ground state.", "The gap in r²SCAN is typically 20 to 30% too narrow, by our tests."], "caution": "The crystal's structure or ground state is in some doubt; see the notes after the results.", "structure": {"cell": {"a": 8.123, "b": 4.049, "c": 5.787}, "sites": [["La", "4c", 0.1276, 0.25, 0.2152], ["O", "4c", 0.3633, 0.25, 0.4867], ["F", "4c", 0.3922, 0.25, 0.987]], "relaxed_in": "r²SCAN", "starting_structure": "a calculated one from the Open Quantum Materials Database"}, "values": {"gap_slope_with_pressure_meV_per_GPa": 21.2, "gap_slope_with_log_volume_eV": -2.63, "least_direct_gap_slope_with_log_volume_eV": -2.64, "hydrostatic_bulk_modulus_GPa": 124}, "ground_state": {"method": "r²SCAN", "program": "dft", "energy_above_hull_meV_per_atom": 16, "band_gap_eV": 5.17, "magnetic_order": "none"}, "notes_on_the_results": {"notes": ["With 2% less and more volume (steps of 0.02 in ln V), and the shape and atoms relaxed, the pressure changes by +2.60 and −2.36 GPa, which is a bulk modulus of 124 GPa. Each 1% of volume changes a by 0.35%, b by 0.30% and c by 0.35%.", "The r²SCAN gap changes by +51 meV when squeezed and by −54 meV when stretched, so dE/d ln V is −2.63 eV and dE/dP is 21.2 meV per GPa.", "The least direct gap changes by +51 meV when squeezed and by −55 meV when stretched, so its dE/d ln V is −2.64 eV and its dE/dP is 21.3 meV per GPa.", "The remaining notes are on the crystal's structure and ground state.", "The crystal lies 16 meV per atom above another structure of this formula, one from the Materials Project in space group P4/nmm."]}, "run_times": {"this_property": ["r²SCAN relaxation in a fixed cell, 6 runs (12 atoms, 210 k-points): from 7 s (5 steps) to 13 s (4 steps) on 16 vCPUs, summing to 60 s.", "r²SCAN single point with band energies, 3 runs (12 atoms, 48 k-points, bands at 46 k-points): 19 to 20 s each on 4 vCPUs (Intel Xeon), summing to 58 s.", "Together these used 20 vCPU-minutes."]}}